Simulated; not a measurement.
{"fragment": "CH2CNC", "formula": "C3H2N", "covered_by": "O*, 10 in the cell, or 9.8 a nm²", "face": "Ru(0001)", "about": "Part of a network of reactions for the thermal atomic layer deposition of Ru on itself. The slab was cut from the crystal at rev-vdW-DF2's lattice (a = 2.711, c = 4.276 Å), and is 6.4 Å thick, with its lowest 50% of atoms held. In rev-vdW-DF2's tests of this slab with Cl, CO and an adatom, a finer k-mesh than the energies' moved an energy of adsorption by up to 0.01 eV (0.5%), a wider cell (where the site was the same) by 0.01 eV (0.6%), and more held layers by 0.07 eV (3.3%), where the percentages are of those energies' mean size.", "method": "Plane-wave PAW DFT in our DFT code. rev-vdW-DF2 made the structures and vibrations, from starts that learned potentials proposed, and r²SCAN+rVV10, optB88-vdW and RPBE are single points on those structures. optB88-vdW is close kin to rev-vdW-DF2, so their agreement shows little. RPBE has no dispersion, so it binds large fragments too weakly, to the slab and to each other. A star marks what is adsorbed. Energies are electronic, with no zero-point energy unless they say so. PET-MAD ran with D3 dispersion. The slab is Ru64, with its lowest 32 atoms held, in a cell of 1.02 nm² by 22.5 Å, with a dipole correction. Its k-mesh is 2×2 shifted for structures and 3×3 shifted for energies, which are extrapolated from a Gaussian smearing of 0.2 eV. Each energy had a search for lower electronic states. rev-vdW-DF2's also tested for a magnet, and the other methods have spin only where it found one. In a bond or a structure the slab's atoms are marked (s) and the layer's (l), and z is from the slab's highest atom under the layer alone. Atoms count as bonded within 1.22 times the sum of their covalent radii plus 0.1 Å, and hollows of different stacking aren't told apart. Wavenumbers are with the slab held still, so by the reduced mass the stretch of a bond to one of its atoms is too low, by up to about half where that atom is much the lighter. The layer is held still too, so the stretch of a heavy atom's bond to one of its light atoms can be several times too low. The layer's copies are spectators, and whatever the equation names is added to them. Every structure has that same count, which stay whole on the slab but are arranged anew, and its energy is taken against the layer alone, as its own search arranged it, which needn't be the lowest way. What is added can squeeze the spectators into the rest of a small cell, which can cost more than on a wide face at this coverage. Only a metal atom that is added, bare or in a complex, may bond to spectators, and not if one of its ligands is their like. Any other bond to one counts as another species, and so as another step. Whether such a layer would form, or last at a process's temperature, isn't tested here.", "the_layer_alone_in_rev-vdW-DF2": {"copies_by_their_bonds": {"O to 3 Ru": 10}}, "known_errors": ["Against 9 binding energies of H, O and small molecules on Ru, Rh and Ir, derived from measurements, the mean absolute error was 0.33 eV (29% of the mean size) in rev-vdW-DF2, 0.49 (43%) in r²SCAN+rVV10, 0.33 (29%) in optB88-vdW and 0.29 (25%) in RPBE. In rev-vdW-DF2, all of them were too strong. RPBE's error is mostly that of NH₃ and two alkanes, which it binds too weakly or not at all. In rev-vdW-DF2, 7 differences between them of over 0.2 eV (0.61 on average) were 25% off, and 100% had the right sign. So rev-vdW-DF2 missed our pass mark (0.2 eV and 25%, with differences under 50% off and 85% right in sign). Trends between faces are barely tested. No measured case had a halogen, a precursor or a large ligand, or was on Mo or a compound.", "That check is of clean faces. Among spectators only two values were checked, water's binding among O on Ru and CO's barrier to burning among O on Rh (with 0.44 of a layer, against the measured 0.5), and the mean absolute error was 0.18 eV (20% of the mean size) in rev-vdW-DF2, 0.33 (37%) in r²SCAN+rVV10, 0.18 (21%) in optB88-vdW and 0.27 (30%) in RPBE. These are too few for a pass.", "A lower arrangement may exist. A fragment that is no step's reactant has seldom had such a start.", "Of 161 random states and tops on covered faces, a search twice as long from another seed found one lower by over 0.1 eV for 29 (18%), by 1.12 eV at most, and only a higher one for 25. It found one for 1 of the 2 that had none.", "In 14 random cases with no spin in the narrower cells, VASP's r²SCAN+rVV10 gave the saddles' heights over their two ends within 0.008 eV of this program's on average (1.0% of their mean size), and 0.04 eV at worst."], "search": "The learned potential PET-MAD relaxed 56 starts, and then 32 changes to the lowest. Some were set aside, as it bonded to a spectator (2 starts). Another learned potential relaxed the lowest again. DFT relaxed 5 of the proposed structures.", "reaction": "3 CH4(g) + NH3(g) → CH2CNC* + 6.5 H2(g)", "its_energy_eV": {"covered": {"rev-vdW-DF2": 5.24, "r²SCAN+rVV10": 5.6, "optB88-vdW": 5.34, "RPBE": 6.92, "range": "1.68 eV, 29% of their mean size (0.36 eV without RPBE)", "signs": "agree"}, "clean": {"rev-vdW-DF2": 3.73, "r²SCAN+rVV10": 4.14, "optB88-vdW": 3.83, "RPBE": 5.18}}, "rise_from_the_clean_face_eV": {"rev-vdW-DF2": 1.5, "r²SCAN+rVV10": 1.46, "optB88-vdW": 1.51, "RPBE": 1.74, "range": "0.28 eV, 18% of their mean size (0.05 eV without RPBE)", "signs": "agree"}, "in_rev-vdW-DF2": {"bonded": "C to 3 Ru (×2); N to 1 Ru; C to 1 Ru", "bonded_on_the_clean_face": "C to 3 Ru; N to 1 Ru; C to 2 Ru; C to 1 Ru", "bonds_to_the_slab_Å": {"C1–Ru(s)": [1.99, 2.03, 2.1], "N2–Ru(s)": [2.23], "C3–Ru(s)": [2.09, 2.31, 2.51], "C4–Ru(s)": [2.24]}, "own_bonds_Å": {"C1–N2": 1.33, "N2–C3": 1.4, "C3–C4": 1.42, "C4–H5": 1.09, "C4–H6": 1.1}, "bader_charge_e": -0.61, "bader_charges_e": {"C1": 0.15, "N2": -1.02, "C3": 0.18, "C4": -0.09, "H5": 0.09, "H6": 0.08}, "work_function_eV": {"the_layer_alone": 6.38, "with_it": 5.98}, "wavenumbers_cm-1": "195 245 289 339 410 484 533 553 607 722 893 948 1060 1211 1274 1417 2999 3096", "to_the_nearest_spectators_Å": ["C4–O(l) 2.56", "H5–O(l) 2.73", "C3–O(l) 2.91"], "structure_Å": "C1 0.00 0.00 1.26; N2 -0.19 -1.09 2.00; C3 -1.29 -1.88 1.65; C4 -1.44 -3.17 2.20; H5 -2.45 -3.53 2.43; H6 -0.64 -3.57 2.84; Ru(s) 1.39 0.79 0.01; Ru(s) 0.11 -1.54 -0.16; Ru(s) -1.22 0.84 -0.07; Ru(s) -1.26 -3.82 0.07; Ru(s) -2.53 -1.53 0.01; O(l) -1.22 -5.51 1.16; O(l) -3.97 -5.42 1.18; O(l) -3.92 -0.72 1.19"}, "run_times": ["a search for a fragment's layers with the learned potential PET-MAD (82 atoms): 707 s on 16 vCPUs (AMD EPYC).", "anneals by molecular dynamics, and relaxations with a learned potential, and not DFT (74 atoms): 107 s on one shared H100.", "relaxations with a learned potential, and not DFT, 2 runs (74 to 80 atoms): 1 s each on one shared H100.", "rev-vdW-DF2 relaxation of a slab in our DFT code, 9 runs (74 to 80 atoms): 36 to 158 s each on 16 vCPUs (AMD EPYC, Intel Xeon).", "rev-vdW-DF2 single point on a slab in our DFT code, with a search for lower electronic states, 3 runs (74 to 80 atoms): 18 to 348 s each on 16 vCPUs (AMD EPYC, Intel Xeon).", "a search for a fragment's poses with the learned potential PET-MAD (70 atoms): 376 s on 16 vCPUs (AMD EPYC).", "a search for a fragment's poses among spectators with the learned potential PET-MAD (80 atoms): 187 s on 16 vCPUs (AMD EPYC).", "r²SCAN+rVV10 single point on a slab in our DFT code, with a search for lower electronic states, 2 runs (74 to 80 atoms): 125 to 187 s each on 16 vCPUs (AMD EPYC).", "optB88-vdW single point on a slab in our DFT code, with a search for lower electronic states, 2 runs (74 to 80 atoms): 40 to 113 s each on 16 vCPUs (AMD EPYC, Intel Xeon).", "RPBE single point on a slab in our DFT code, with a search for lower electronic states, 2 runs (74 to 80 atoms): 33 to 139 s each on 16 vCPUs (AMD EPYC, Intel Xeon).", "rev-vdW-DF2 force constants of an adsorbate by finite differences in our DFT code (80 atoms): 889 s on 16 vCPUs (Intel Xeon)."]}